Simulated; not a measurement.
{"material": "amorphous Ta₂O₅", "defect": "V in place of Ta", "method": "These results are calculated by density functional theory, in the hybrid HSE06 unless a key names another functional. The film is modelled by 6 periodic cells, with no surface, which were chosen from 8 for a low energy and a wide gap. First the learned potential PET-MAD-S 1.6 quenched them from the melt at about 70 K/ps, with springs to keep hot anions from pairing. r²SCAN then aged each by keeping whichever of over 100 local disturbances lowered it, and r²SCAN+rVV10 relaxed it to zero stress. Plain r²SCAN then relaxed its atoms once more. Each site is a random Ta atom of a cell. The film only relaxes about the defect, and isn't melted or annealed with it, so an impurity that was there during growth may be bonded otherwise. Our plane-wave PAW DFT code relaxed each charge at fixed volume and spin, first in r²SCAN (500 eV) from distorted starts and from the neighbouring charges' structures, and then in HSE06 (450 eV) from the best of those, at Γ. Spin–orbit coupling and zero-point motion are left out. Charged cells have Kumagai and Oba's correction, and vertical levels that of Gake et al., both in our own code, with the film's dielectric constants from perturbation theory in r²SCAN, at Γ in one to three of its cells.", "known_error": "In our tests, mostly on vacancies, H and main-group guests in oxides and nitrides, a site's thermodynamic level in HSE06 moved by 0.05 eV in VASP at the same structures (root mean square), by 0.2 in a cell four times as large, and by 0.2 with 60% more starts, which moved a mean of six sites by 0.1. Most hardly moved, and a few by 1 eV or more. Those starts moved HSE06's vertical levels by 0.4 eV, and formation energies in both HSE06 and r²SCAN by 0.2, apart from two sites in Si₃N₄. Where we compared them, HSE06's gaps of such cells lay from about 1.5 eV under measured ones (SiO₂ and AlN) to about 1 over (Nb₂O₅), so whether a level near an edge is in a real film's gap isn't settled.", "check_against_measurements": "In HSE06, eleven vertical levels in amorphous oxides were 0.9 eV from measured absorption, photoemission and detrapping energies (root mean square), which misses our bar of 0.6, though an absorption also has the attraction that these leave out. The error in a change was 1.2 eV, against 2.1 for predicting none. HSE06's thermodynamic levels in two silicate glasses failed against redox potentials in melts: under 80% of pairs were in order, and changes were worse than predicting none. A melt compensates each charge and these cells don't, and the errors follow the defect's charge, by about 1 eV for each unit.", "definitions": "A level is the Fermi level at which two relaxed charges are equal in energy, whatever barrier lies between them. A vertical level keeps the atoms of its first charge, and has no attraction between electron and hole. Each method's edges are its own highest filled and lowest empty levels of the same cell with nothing added. They can be tail states, and they and the film's own traps can lie on the miscoordinated atoms that a fast quench leaves. U is the level at which a charge gains an electron less that at which it loses one. It is given only at sites where every carrier is on or beside the defect, and the spin on the V changes in both steps with no bond between anions made or broken, so its mean needn't be the difference of the mean levels. A carrier counts as spread if under about half of it lies in a sphere of 15 atoms' volume. So small a cell can't hold a shallow, hydrogen-like state. A state with no unpaired electron is spin-restricted. Each method has its own state of each charge, which is the lowest that it found, except that one with a spread carrier has to be 0.7 eV lower to count, and one with a carrier trapped elsewhere 0.5 eV. Charges that weren't tried can be lower, as the film itself can trap further carriers. A bond is any contact within 0.45 Å of the covalent radii's sum that no third atom bridges at over 80°. Formation energies have the Fermi level at the method's own valence edge, and exchange atoms with bcc V and bcc Ta. They leave out what the glass itself gained, where undoing the defect shows a gain. If the V held all the change, its formal valence would be the charge plus 5. An atom's spin or share is that in its Voronoi cell.", "charges_tried": ["+1", "0", "−1", "−2", "−3"], "site": "2 of 6", "place_angstrom": [0.42, 0.71, 1.55], "bonds_of_the_Ta_that_was_there_in_r2scan": "O at 1.85, O at 1.91, O at 1.95, O at 2.02, O at 2.05, O at 2.08 Å", "the_host_cells_atoms_by_number_of_bonds_in_r2scan": {"O": {"2": 39, "3": 36}, "Ta": {"5": 3, "6": 19, "7": 7, "8": 1}}, "structure_before_relaxing_made_from_the_r2scan_host": {"lattice_angstrom": [[10.972, 0.326, 0.178], [0.326, 10.692, 0.306], [0.178, 0.302, 11.403]], "positions_angstrom": {"O1": [9.12, 1.11, 5.41], "O2": [6.64, 9.66, 9.04], "O3": [6.94, 6.23, 7.43], "O4": [2.41, 11.3, 6.2], "O5": [-0.69, 6.85, 5.86], "O6": [0.71, 10.57, 8.87], "O7": [4.7, 2.61, 10.35], "O8": [5.0, 7.22, 8.99], "O9": [5.05, 10.96, 4.93], "O10": [4.13, 5.21, 5.41], "O11": [1.78, 2.2, 9.85], "O12": [7.24, 2.14, 0.61], "O13": [6.12, 8.64, 3.87], "O14": [2.3, 6.56, 7.61], "O15": [3.1, 6.68, 10.69], "O16": [1.21, -0.17, 0.06], "O17": [9.2, 5.9, 4.28], "O18": [11.85, 8.94, 10.78], "O19": [10.72, 2.73, 11.84], "O20": [6.11, 3.66, 3.48], "O21": [3.36, 7.73, 4.37], "O22": [10.75, 1.38, 3.61], "O23": [0.74, 7.41, 3.54], "O24": [1.09, 4.45, 0.43], "O25": [10.9, 8.22, 8.24], "O26": [6.83, 5.93, 4.72], "O27": [7.34, 10.65, 6.46], "O28": [9.76, 2.86, 9.66], "O29": [2.49, 4.42, 9.53], "O30": [5.36, 8.13, 11.57], "O31": [5.08, 6.54, 2.51], "O32": [4.83, 9.87, 7.11], "O33": [9.37, 0.71, 1.64], "O34": [8.5, 4.32, 6.14], "O35": [7.92, 8.31, 6.05], "O36": [9.06, 9.84, 4.25], "O37": [0.17, 4.16, 8.31], "O38": [1.68, 2.04, 1.8], "O39": [10.62, 2.53, 6.91], "O40": [9.73, 5.13, 11.0], "O41": [7.64, 4.14, 8.94], "O42": [5.32, 7.67, 6.09], "O43": [-1.21, 10.54, 10.7], "O44": [2.3, 7.06, 1.43], "O45": [9.37, 5.84, 7.84], "O46": [1.03, 5.11, 5.94], "O47": [9.27, 8.24, 10.52], "O48": [0.05, 4.51, 2.79], "O49": [8.17, 2.11, 7.61], "O50": [3.13, 0.96, 8.37], "O51": [4.05, 9.06, 2.14], "O52": [7.53, 6.54, 10.31], "O53": [1.52, 9.93, 2.88], "O54": [2.13, 5.14, 3.78], "O55": [3.35, 3.11, 3.4], "O56": [2.87, 3.1, 7.06], "O57": [10.34, 6.9, 1.13], "O58": [4.72, 1.64, 1.7], "O59": [1.23, 2.74, 4.7], "O60": [5.44, 5.37, 10.97], "O61": [3.26, 9.29, 9.56], "O62": [6.61, 10.23, 1.36], "O63": [3.38, 4.55, 1.39], "O64": [5.05, 10.72, 10.9], "O65": [4.38, 2.5, 5.35], "O66": [4.72, 4.62, 8.47], "O67": [7.19, 1.25, 9.94], "O68": [7.52, 7.62, 1.45], "O69": [7.94, 5.13, 1.75], "O70": [11.21, 10.17, 6.13], "O71": [0.66, 6.06, 9.71], "O72": [6.82, 1.14, 3.43], "O73": [8.72, 3.01, 3.49], "O74": [9.09, 10.19, 8.16], "O75": [5.35, 1.66, 7.69], "Ta76": [2.46, 8.34, 2.86], "Ta77": [4.45, 6.31, 12.17], "Ta78": [7.82, 4.61, 3.48], "Ta79": [5.12, 9.08, 9.89], "Ta80": [0.24, 5.82, 4.24], "Ta81": [0.33, 6.09, 7.58], "Ta82": [2.77, 3.79, 5.21], "Ta83": [5.98, 8.61, 1.94], "Ta84": [0.95, 6.64, -0.04], "Ta85": [8.39, 6.34, 6.15], "Ta86": [1.78, 3.88, 2.24], "Ta87": [5.6, 1.16, 0.05], "Ta88": [11.29, 4.23, 10.46], "Ta89": [8.83, 1.56, -0.27], "Ta90": [9.37, 9.85, 6.15], "Ta91": [8.78, 6.74, 11.74], "Ta92": [8.68, 1.03, 3.46], "Ta93": [0.26, 1.14, 5.36], "Ta94": [10.26, 9.46, 9.58], "Ta95": [5.11, 2.06, 3.51], "Ta96": [3.45, 2.87, 8.94], "Ta97": [7.32, 11.47, 8.37], "Ta98": [3.45, 6.04, 8.92], "Ta99": [6.5, 5.53, 9.11], "Ta100": [6.09, 9.38, 5.7], "Ta101": [3.84, 0.93, 6.44], "Ta102": [4.97, 6.63, 4.59], "Ta103": [2.15, 10.82, 9.91], "Ta104": [9.28, 3.69, 7.79], "V105": [0.42, 0.71, 1.55]}}, "gap_in_hse06_ev": 4.84, "gap_in_r2scan_ev": 3.73, "levels": [{"charges": "+1/0", "above_valence_edge_in_hse06_ev": 0.5, "below_conduction_edge_in_hse06_ev": 4.34, "above_valence_edge_in_r2scan_ev": -0.09, "notes_on_hse06": ["Here the spin changes on the atoms beside the V, and hardly on the V itself."]}, {"charges": "0/−1", "above_valence_edge_in_hse06_ev": 2.08, "below_conduction_edge_in_hse06_ev": 2.76, "above_valence_edge_in_r2scan_ev": 1.85}, {"charges": "−1/−2", "above_valence_edge_in_hse06_ev": 3.03, "below_conduction_edge_in_hse06_ev": 1.81, "above_valence_edge_in_r2scan_ev": 2.6}, {"charges": "−2/−3", "above_valence_edge_in_hse06_ev": 4.95, "below_conduction_edge_in_hse06_ev": -0.11, "above_valence_edge_in_r2scan_ev": 3.83, "notes_on_hse06": ["Here it lies above the conduction edge, so charge −3 is at best metastable."]}], "vertical_levels": [{"from_charge": "+1", "to_charge": "0", "above_valence_edge_in_hse06_ev": 1.99, "below_conduction_edge_in_hse06_ev": 2.85}, {"from_charge": "0", "to_charge": "−1", "above_valence_edge_in_hse06_ev": 3.02, "below_conduction_edge_in_hse06_ev": 1.83}, {"from_charge": "−1", "to_charge": "0", "above_valence_edge_in_hse06_ev": 1.17, "below_conduction_edge_in_hse06_ev": 3.67}, {"from_charge": "−1", "to_charge": "−2", "above_valence_edge_in_hse06_ev": 4.12, "below_conduction_edge_in_hse06_ev": 0.72}, {"from_charge": "−2", "to_charge": "−1", "above_valence_edge_in_hse06_ev": 2.0, "below_conduction_edge_in_hse06_ev": 2.84}, {"from_charge": "−3", "to_charge": "−2", "above_valence_edge_in_hse06_ev": 4.06, "below_conduction_edge_in_hse06_ev": 0.78}], "u_by_charge_in_hse06_ev": {"−1": 0.95, "−2": 1.92}, "states_in_hse06": [{"charge": "+1", "unpaired_electrons": 1, "carriers": "on or beside the defect", "lowest_of_the_charges_tried_at_fermi_levels": "below 0.50 eV", "formation_energy_in_r2scan_ev": 2.69, "correction_included_in_hse06_ev": -0.06, "bonds_of_the_added_V": "O at 1.67, O at 1.71, O at 1.89, O at 1.92, O at 1.98, O at 2.05 Å", "atoms_with_most_spin": [{"atom": "O22", "spin": 0.55, "from_the_added_atom_angstrom": 2.0, "bonds": "V at 2.05, Ta at 2.09, Ta at 2.19 Å"}, {"atom": "O53", "spin": 0.4, "from_the_added_atom_angstrom": 1.9, "bonds": "V at 1.89, Ta at 1.95 Å"}], "other_minima": [{"uncorrected_energy_over_this_in_hse06_ev": -0.48, "unpaired_electrons": 1, "carriers": "some trapped elsewhere in the film"}, {"uncorrected_energy_over_this_in_hse06_ev": -0.11, "unpaired_electrons": 1, "carriers": "some trapped elsewhere in the film"}, {"uncorrected_energy_over_this_in_hse06_ev": 0.07, "unpaired_electrons": 1}], "unpaired_electrons_tried_in_either_method": [1], "starts": {"HSE06": 4, "r²SCAN": 15}, "largest_force_ev_per_angstrom": 0.044, "relaxed_positions_of_atoms_that_moved_over_0.15_angstrom": {"O22": [10.88, 1.22, 3.53], "O53": [1.34, 10.05, 2.78], "V105": [0.44, 0.79, 1.38]}}, {"charge": "0", "unpaired_electrons": 0, "lowest_of_the_charges_tried_at_fermi_levels": "above 0.50 eV and below 2.08 eV", "formation_energy_in_r2scan_ev": 2.6, "bonds_of_the_added_V": "O at 1.69, O at 1.73, O at 1.79, O at 1.95, O at 2.02, O at 2.12 Å", "unpaired_electrons_tried_in_either_method": [0], "starts": {"HSE06": 1, "r²SCAN": 8}, "largest_force_ev_per_angstrom": 0.034, "relaxed_positions_of_atoms_that_moved_over_0.15_angstrom": {"O16": [1.06, -0.06, 0.09], "O33": [9.52, 0.7, 1.61], "O38": [1.58, 1.92, 1.79]}}, {"charge": "−1", "unpaired_electrons": 1, "carriers": "on or beside the defect", "lowest_of_the_charges_tried_at_fermi_levels": "above 2.08 eV and below 3.03 eV", "formation_energy_in_r2scan_ev": 4.45, "correction_included_in_hse06_ev": 0.18, "bonds_of_the_added_V": "O at 1.71, O at 1.85, O at 1.86, O at 2.00, O at 2.03, O at 2.18 Å", "atoms_with_most_spin": [{"atom": "V105", "spin": 0.95}], "unpaired_electrons_tried_in_either_method": [1], "starts": {"HSE06": 1, "r²SCAN": 6}, "largest_force_ev_per_angstrom": 0.04}, {"charge": "−2", "unpaired_electrons": 2, "carriers": "on or beside the defect", "lowest_of_the_charges_tried_at_fermi_levels": "above 3.03 eV", "formation_energy_in_r2scan_ev": 7.05, "correction_included_in_hse06_ev": 0.48, "bonds_of_the_added_V": "O at 1.85, O at 1.92, O at 1.94, O at 2.06, O at 2.08, O at 2.18 Å", "atoms_with_most_spin": [{"atom": "V105", "spin": 1.79}], "unpaired_electrons_tried_in_either_method": [0, 2], "starts": {"HSE06": 1, "r²SCAN": 9}, "largest_force_ev_per_angstrom": 0.024}, {"charge": "−3", "unpaired_electrons": 3, "carriers": "on or beside the defect", "formation_energy_in_r2scan_ev": 10.88, "correction_included_in_hse06_ev": 0.93, "bonds_of_the_added_V": "O at 1.95, O at 2.01, O at 2.03, O at 2.09, O at 2.20, O at 2.24 Å", "atoms_with_most_spin": [{"atom": "V105", "spin": 2.51}], "other_minima": [{"uncorrected_energy_over_this_in_hse06_ev": -0.02, "unpaired_electrons": 1, "carriers": "some trapped elsewhere in the film"}], "unpaired_electrons_tried_in_either_method": [1, 3], "starts": {"HSE06": 4, "r²SCAN": 11}, "largest_force_ev_per_angstrom": 0.014, "relaxed_positions_of_atoms_that_moved_over_0.15_angstrom": {"O33": [9.18, 0.7, 1.61], "O53": [1.6, 9.91, 3.02]}}]}